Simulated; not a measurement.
{"formula": "Na3SbS4", "space_group": "I-43m", "property": "Bader charges", "method": {"name": "r²SCAN, with Bader's analysis of the density", "program": "our DFT code", "known_error": "In our tests on over 100 crystals, our DFT code's and VASP's mean charges of an element differed by 0.01 e in the median, and by about 0.3 e at most, in perchlorates, where our DFT code's match a calculation with all the electrons."}, "notes": ["A Bader charge is not an oxidation state: in a salt it's usually smaller, and in an alloy it also counts how the atoms share the space.", "Our own script averages the atoms' charges, and gives any maximum of the density on a bond between two like atoms of a non-metal or metalloid to those atoms.", "The values leave out spin–orbit coupling.", "The remaining notes are on the crystal's structure and ground state.", "The gap in r²SCAN is typically 20 to 30% too narrow, by our tests."], "values": {"mean_charges_e": {"Na": 0.87, "Sb": 1.63, "S": -1.06}, "mean_basin_volumes_Å3": {"Na": 10.2, "Sb": 17.6, "S": 34.2}}, "structure": {"cell": {"a": 7.177}, "sites": [["Na", "6b", 0, 0.5, 0.5], ["Sb", "2a", 0, 0, 0], ["S", "8c", 0.1887, 0.1887, 0.1887]], "relaxed_in": "r²SCAN", "starting_structure": "a calculated one from the Materials Project"}, "ground_state": {"method": "r²SCAN", "program": "our DFT code", "energy_above_hull_meV_per_atom": 5, "magnetic_order": "none"}, "notes_on_the_results": {"notes": ["The remaining notes are on the crystal's structure and ground state.", "The crystal lies 5 meV per atom above another structure of this formula, a measured one (COD 4518779) in space group P-42_1c."]}, "run_times": {"this_property": ["Our DFT code, r²SCAN single point with Bader charges (8 atoms, 6×6×6 k-mesh): 8 s on 4 vCPUs (Intel Xeon)."]}}